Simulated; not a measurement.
{"formula": "Tl2CaBr8", "space_group": "C2/m", "property": "Bader charges", "method": {"name": "r²SCAN+rVV10, with Bader's analysis of the density", "program": "our DFT code", "known_error": "In our tests on over 100 crystals, our DFT code's and VASP's mean charges of an element differed by 0.01 e in the median, and by about 0.3 e at most, in perchlorates, where our DFT code's match a calculation with all the electrons."}, "notes": ["Sites are numbered by element in the order of the structure's list, and are given only where an element's atoms differ by 0.05 e or more.", "A Bader charge is not an oxidation state: in a salt it's usually smaller, and in an alloy it also counts how the atoms share the space.", "Our own script averages the atoms' charges, and gives any maximum of the density on a bond between two like atoms of a non-metal or metalloid to those atoms.", "The values leave out spin–orbit coupling.", "The remaining notes are on the crystal's structure and ground state.", "The gap of a halide in r²SCAN+rVV10 is typically 25 to 35% too narrow, by our tests.", "With spin–orbit coupling a gap in r²SCAN+rVV10 is usually too narrow, so it needn't be nearer the real one than the gap without."], "caution": "The crystal's structure or ground state is in some doubt; see the notes after the results.", "structure": {"cell": {"a": 14.201, "b": 7.987, "c": 6.711, "beta": 95.79}, "sites": [["Tl", "4i", 0.1881, 0, 0.6303], ["Ca", "2a", 0, 0, 0], ["Br", "4i", 0.1827, 0, 0.2371], ["Br", "4i", 0.3624, 0, 0.7518], ["Br", "8j", 0.0833, 0.2447, 0.7495]], "relaxed_in": "r²SCAN+rVV10", "starting_structure": "a calculated one from the Alexandria database"}, "values": {"mean_charges_e": {"Tl": 1.08, "Ca": 1.57, "Br": -0.47}, "charges_of_unlike_sites_e": {"Br1": -0.52, "Br2": -0.37, "Br3": -0.49}, "mean_basin_volumes_Å3": {"Tl": 24.0, "Ca": 13.9, "Br": 39.4}}, "ground_state": {"method": "r²SCAN+rVV10", "program": "our DFT code", "energy_above_hull_meV_per_atom": 49, "magnetic_order": "none"}, "notes_on_the_results": {"notes": ["The remaining notes are on the crystal's structure and ground state.", "The crystal's relaxation moved far from the starting structure.", "Another structure of this formula, one from Alexandria in space group C2/c, lies 10 meV per atom below the crystal."]}, "run_times": {"this_property": ["Our DFT code, r²SCAN+rVV10 single point with Bader charges (11 atoms, 120 k-points): 9 s on 16 vCPUs (Intel Xeon)."]}}